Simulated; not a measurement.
{"formula": "LiNpICl4", "space_group": "C2/m", "property": "magnetic ground state among collinear orders", "method": {"name": "r²SCAN+U (U = 1 eV on Np)", "program": "dft", "known_error": "Our tests don't give its error for the magnetic order of a compound of Np or Pu, and it can choose the wrong order, or give one to a crystal that really has none."}, "notes": ["The moments are spins alone, and a site's is that within a sphere whose radius is about 0.4 of its atom's shortest bond.", "The values with spin–orbit coupling rest on a further run, with no atom moved and the spins started along c. All the others leave it out. A small change in an actinide's spin doesn't show that the coupling matters little.", "The moments on neptunium are the spins alone, without the orbital moment, which opposes the spin and is usually as large or larger. The real moments on neptunium, and their order, may be quite different, or they may vanish."], "caution": "Some of these results are doubtful; see the notes after them.", "values": {"magnetic_order": "antiferromagnetic", "kind_of_order_is_decided_in_this_method": false, "net_moment_μB_per_formula_unit": 0.0, "site_moments_μB": {"Np": [2.88, -2.88], "I": [0.06, -0.06]}, "with_spin_orbit": {"sizes_of_spin_moments_μB": {"Np": 2.74}}, "without_it_on_the_same_k_points": {"sizes_of_spin_moments_μB": {"Np": 2.88}}, "list_of_orders": [{"order": "the ground state's order (spins opposed in none of the Np–Np pairs at 4.60 Å, none at 6.92 Å and half at 7.13 Å)", "energy_meV_per_magnetic_atom": -0.9}, {"order": "spins opposed in none of the Np–Np pairs at 4.60 Å, all at 6.92 Å and half at 7.13 Å", "energy_meV_per_magnetic_atom": -0.8}, {"order": "spins opposed in none of the Np–Np pairs at 4.60 Å, none at 6.92 Å and all at 7.13 Å", "energy_meV_per_magnetic_atom": -0.6}, {"order": "spins opposed in none of the Np–Np pairs at 4.60 Å, all at 6.92 Å and all at 7.13 Å", "energy_meV_per_magnetic_atom": -0.5}, {"order": "parallel spins", "energy_meV_per_magnetic_atom": 0}, {"order": "spins opposed in all of the Np–Np pairs at 4.60 Å, none at 6.92 Å and half at 7.13 Å", "energy_meV_per_magnetic_atom": 0.9}]}, "structure": {"cell": {"a": 11.294, "b": 8.721, "c": 11.303, "beta": 116.12}, "sites": [["Li", "4i", 0.1904, 0, 0.3402], ["Np", "4i", 0.4469, 0, 0.7789], ["I", "4i", 0.3003, 0, 0.9545], ["Cl", "4i", 0.2277, 0, 0.5654], ["Cl", "4i", 0.3963, 0, 0.3302], ["Cl", "8j", 0.0524, 0.2041, 0.2124]], "relaxed_in": "r²SCAN+U (U = 1 eV on Np)", "starting_structure": "a calculated one from the Alexandria database"}, "ground_state": {"method": "r²SCAN+U", "program": "dft", "energy_above_hull_meV_per_atom": 124}, "notes_on_the_results": {"notes": ["By their coarse meshes of k-points, the list's energies can be several meV off.", "The magnetic order is undecided, since the lowest states are too close to rank with confidence. One of them has a net moment of 3.0 μB per formula unit, and the values are for another. Spins are parallel out to 6.92 Å, and opposed in half of the Np–Np pairs at 7.13 Å and in half at 7.34 Å. The spins form (1 1 −2) layers 1.1 to 3.7 Å apart, two up and two down.", "This is the lowest state found from 13 collinear starts. The list's distances and energies, per Np, are from rougher runs with fewer k-points, on the structure relaxed from parallel spins. With the full k-points, and relaxed only where that promised a gain, this state lies 0.3 meV per Np below parallel spins. Relaxing this order promised next to no gain, so its structure is the one to which the parallel start relaxed. The gap depends on the order: in r²SCAN+U and on the same k-points, another state, with a net moment of 3.0 μB per formula unit, has a gap that is 0.06 eV narrower. In the rougher runs, an opposed order at +0.9 meV per Np has a gap in r²SCAN+U that is 0.28 eV wider than parallel spins'. The list leaves out further states, from −0.5 up.", "The electrons with a U may settle in several states, and this is the lowest that a search found in this cell. A run that starts from free atoms' orbitals, with high parallel spins, ends instead in another insulating state. That lies 45 meV per atom above the lowest state that a search of the orbitals finds, with both on a starting guess that a learned potential had relaxed and DFT hadn't."]}}